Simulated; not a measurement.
{"formula": "Zn2Sn2AsP3", "space_group": "C2", "property": "point defect", "of": {"defect": "Sb on Sn's site"}, "method": {"name": "r²SCAN supercell at one k-point, searched from several starting structures in PBEsol, corrected for its size, and set against HSE06's band edges", "program": "VASP 6.6.1, with our DFT code for the band edges and the permittivity, and pydefect 0.10.1 for the correction"}, "notes": ["Charges from +1 to −1 were calculated, in a supercell of 48 atoms whose images lie 10.7 Å apart. There, at one mean-value k-point, away from Γ, VASP relaxed nine defect structures with PBEsol, and then, with r²SCAN, the best at each charge that the defect held. A relaxation stops, often at its first step in the second functional, once it is predicted to gain under 4 meV more in the first or 8 meV in the second, and that gain is counted. One that runs out of steps may have up to 50 meV left. The size correction (after Kumagai and Oba) uses a static permittivity of 13.2 to 13.7 by axis.", "Only the nearest neighbours are listed, so longer bonds may be left out."], "caution": "Some of these results are doubtful; see the notes after them.", "structure": {"cell": {"a": 12.781, "b": 5.695, "c": 5.71, "beta": 116.55}, "sites": [["Zn", "4c", 0.1293, 0, 0.8695], ["Sn", "4c", 0.1256, 0.512, 0.379], ["As", "2a", 0, 0.229, 0], ["P", "2b", 0, 0.7797, 0.5], ["P", "4c", 0.2501, 0.2582, 0.7693]], "relaxed_in": "r²SCAN", "starting_structure": "a calculated one from the Open Quantum Materials Database"}, "values": {"host_band_gap_eV": 1.39, "stable_charges": [1, 0], "transition_levels": [{"charges": "+1/0", "above_valence_band_eV": 1.1, "below_conduction_band_eV": 0.29}], "formation_energy_with_fermi_level_at_valence_band_top_eV": {"+1": 0.33, "0": 1.43, "-1": 2.89}, "formation_energy_with_fermi_level_in_mid_gap_eV": 1.02, "growth_for_these_energies": {"favours_the_defect": "most", "chemical_potentials_from_elements_at_0_K_eV": {"Sb": 0.0, "Sn": -0.1}, "in_equilibrium_with": ["elemental Sb", "solid ZnSnP₂ from the Materials Project", "solid ZnP₂ from the Materials Project"]}, "unpaired_electrons": {"+1": 0, "0": 1}, "capture_of_a_carrier": {"charge_before": 0, "captures": "hole", "zero_phonon_line_eV": 1.1, "relaxation_energy_eV": 0.25, "mean_phonon_energy_meV": 29, "huang_rhys_factor": 8.7, "classical_barrier_to_nonradiative_capture_eV": 0.72, "emission_peak_if_radiative_eV": 0.85, "emission_width_at_300_K_eV": 0.28}}, "ground_state": {"method": "r²SCAN", "program": "our DFT code", "energy_above_hull_meV_per_atom": 3, "magnetic_order": "none"}, "notes_on_the_results": {"notes": ["Aligned by the mean electrostatic potential, HSE06's valence-band top lies 0.24 eV below r²SCAN's, and its conduction-band bottom 0.16 eV above r²SCAN's, whose gap is 0.99 eV with the supercell's settings. These values leave out spin–orbit coupling, which narrows the ground state's gap by 0.04 eV. Unless it is said below, a deep level stays put while those edges move, so its depth changes by that edge's shift.", "No negative state was found to be stable in the gap (though the crossing (0/−1) lies only 0.07 eV inside the conduction band).", "At a charge of +1, it has 3 P at 2.53 Å and 1 As at 2.61 Å, where Sn had 3 P at 2.53 Å and 1 As at 2.60 Å. At a charge of 0, with one unpaired electron and 82% of the atoms' spin on three P, one Sb and one As, it has 3 P at 2.60 to 2.65 Å and 1 As at 2.67 Å, where Sn had 3 P at 2.53 Å and 1 As at 2.60 Å.", "These energies put the crystal 3 meV per atom above its competing phases of other formulas, which is within the functional's error, so it is taken as level with them, which narrows the chemical potentials' range or fixes them.", "At a charge of 0 the defect can capture a hole from the valence-band top, which frees 1.10 eV. The atoms then move, by 2.4 amu^½ Å in mass-weighted distance, and give 0.25 eV to phonons, so the emission peaks at 0.85 eV. Of that relaxation, 0.02 eV is the correction for the cell's size, mostly for the ions' polarisation beyond it. The motion and its forces are only those within the cell. By the forces that set off that motion, the phonons' mean energy is 29 meV, and so the Huang–Rhys factor is 8.7. That makes the band 0.20 eV wide at half its height in the cold, and 0.28 eV at 300 K. The two states' parabolas cross 0.72 eV up, which is the classical barrier to capture without light. Any error in HSE06's gap passes into these energies. Stiff modes rule the phonons' mean energy, so the Huang–Rhys factor is a lower bound. In our tests in GaN, this method's emission peaks were 0.15 to 0.9 eV too low.", "These further numbers aren't settled. At a charge of 0 the search for a trapped electron found one that is bound by 0.30 eV, but only 20% of it lies on its leading atom. The distortion that traps the electron costs 0.25 eV, so that its light would peak at 0.85 eV.", "The remaining notes are on the crystal's structure and ground state.", "At its size, the gap in r²SCAN is typically 20 to 40% too narrow, by our tests, and can be under half the real one."], "on_the_method": {"known_error": "Twenty donors' levels were 0.15 eV from measured ones on average, but the seven deeper than 0.1 eV were 0.4 off and the worst 1.4; formation energies were 0.5 eV off for Schottky and Frenkel pairs, nearly all in halides, and a like calculation of neutral oxygen vacancies was 0.8 eV off."}}, "run_times": {"this_property": ["Our DFT code, r²SCAN single point (8 atoms, 48 k-points): 13 s on 4 vCPUs (Intel Xeon Platinum 8488C).", "Our DFT code, HSE06 single point with band energies (8 atoms, 75 k-points, bands at 3 k-points): 86 s on 16 vCPUs (Intel Xeon).", "Our DFT code, r²SCAN single point with band energies (8 atoms, 5×5×5 k-mesh, bands at 4 k-points): 14 s on 4 vCPUs (Intel Xeon).", "Our DFT code, r²SCAN DFPT Γ-point phonons, permittivity and Born charges with their ground state (8 atoms, 128 k-points, 9×9×9 k-mesh for the density and further k-points of its own for the field's response): 2.2 min on 16 vCPUs (AMD EPYC).", "pydefect, finite-size charge corrections, 14 runs: 2 to 3 s each on 4 vCPUs (AMD EPYC), summing to 31 s.", "Its runs, timed or not, include those on the perfect crystal, and any on an element, but not those behind its hull of competing phases."]}}